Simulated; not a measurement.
{"material": "amorphous Si₀.₇Ti₀.₃O₂ on InP", "family": "amorphous insulators on silicon, germanium and other cubic channels", "design": {"channel": "InP", "host": "Si", "guest": "Ti", "share": 0.3, "nitrogen": 0}, "what": "one periodic stack of amorphous Si₀.₇Ti₀.₃O₂ and InP(001), with two interfaces", "formula": "In48Ti15O112P40Si35", "method": "A stack is periodic, with two abrupt interfaces on InP(001), and has no native oxide, interlayer, hydrogen or fixed charge. Both of the channel's faces end in In. The insulator has just enough extra anions to take the electrons of the faces' cut bonds. The insulator was melted and quenched between the faces by the learned potential PET-MAD, with every mass set to 25 u, under restraints that keep the channel whole, its back bonds free of anions, the anions apart and the film unpolarised. Then r²SCAN relaxed it for up to about eight steps at one k-point, with the channel's inner planes held, and lined up the two sides by the potentials at their atoms. The insulator's edges are medians over 6 cells of the glass alone, which PET-MAD quenched and r²SCAN relaxed. They are from PBE0 with 1/ε∞ of exact exchange, in one snapshot of PET-MAD's zero-point and 300 K vibrations. The channel's edges are HSE06's at r²SCAN's lattice, with the valence edge raised as spin–orbit coupling raises r²SCAN's. The code is our DFT code, but for the channel's lattice and spin–orbit shift and the glass's ε∞, which are VASP's.", "check_against_measurements": {"summary": "This method failed its check, against internal photoemission from one group on 12 channels and photoemission from seven groups on silicon. Between channels, a change in the insulator's conduction edge over the channel's valence edge was 0.68 eV off (root mean square), where 0.5 was allowed and predicting no change gives 0.70. A change of insulator was 0.69 eV off for electrons, against 0.64, and 0.87 for holes, against 0.92. Without silica, both were about twice as far off as predicting no change. Against internal photoemission, the conduction edges of insulators other than silica lay 0.5 eV too low on silicon, on average, and 0.5 eV too high on germanium. Barriers for holes were 0.7 eV too high on average, and Al₂O₃'s and HfO₂'s on silicon 0.9 to 2.3 eV too high. Nine of the alloy channels weren't compared, SiGe among them. The channel's gap, which the barrier for electrons subtracts, is unchecked, as are the density, the permittivity and the bonds.", "properties": {}}, "caveats": ["The potential feels no long-range field, and it sets where the ions near the interface end up, and so the interface's dipole. Melting eight pairs again in r²SCAN moved their mean barriers by up to 0.7 eV, and the standard errors leave that out.", "A stack has a gap if r²SCAN gives it over 0.3 eV at its one k-point. The others are averaged in, and the mean is unsound if they are the majority.", "By our own rule, a cell is partly crystallised if its cations' strongest Bragg peak is over half a perfect crystal's. Glassy ones have 0.15 to 0.4 of it, and some lie between.", "The hybrid's gaps of these glasses can miss those of real films by about 2 eV either way. Silica's is 9.9 eV against a measured 8.9 (Afanas'ev and Stesmans, 2000)."], "this_stack": {"electron_barrier_ev": 2.962, "hole_barrier_ev": 2.92, "r2scan_gap_at_one_k_point_ev": 1.528}, "mean_of_all_stacks": {"electron_barrier_ev": 2.582, "hole_barrier_ev": 3.3, "percent_with_a_gap": 100.0}, "partly_crystallised": false, "strongest_bragg_peak_of_the_cations": 0.188, "mean_atom_of_the_channel_faces": {"bonds_to_insulator_anions": 2.375, "bonds_to_insulator_cations": 0.25, "bonds_along_the_face": 0.0, "share_with_under_four_bonds": 0.0}, "largest_force_left_ev_angstrom": 0.109, "quench_ps": 13.8, "structure_from_learned_potential": {"lattice_angstrom": [[11.81, 0.0, 0.0], [0.0, 11.81, 0.0], [0.0, 0.0, 33.132]], "sites_fractional": [["In", 0.9676, 0.0057, 0.4535], ["In", 0.2068, 0.2633, 0.4416], ["In", 0.9948, 0.4829, 0.4399], ["In", 0.2588, 0.7813, 0.4395], ["In", 0.5243, 0.0267, 0.4462], ["In", 0.7465, 0.2648, 0.427], ["In", 0.5363, 0.5391, 0.4627], ["In", 0.7377, 0.7574, 0.4483], ["P", 0.1257, 0.3904, 0.3888], ["P", 0.3703, 0.1395, 0.408], ["P", 0.1156, 0.893, 0.4004], ["P", 0.3897, 0.6335, 0.4065], ["P", 0.6095, 0.4023, 0.4007], ["P", 0.875, 0.1199, 0.3954], ["P", 0.6294, 0.8866, 0.4], ["P", 0.8729, 0.6321, 0.4052], ["In", 0.9996, 0.2474, 0.3533], ["In", 0.2523, 0.005, 0.3576], ["In", 0.0049, 0.7544, 0.3575], ["In", 0.2693, 0.5186, 0.3557], ["In", 0.4975, 0.2568, 0.3584], ["In", 0.7508, 0.9994, 0.3531], ["In", 0.5025, 0.7538, 0.3575], ["In", 0.7518, 0.5057, 0.3566], ["P", 0.125, 0.125, 0.3119], ["P", 0.375, 0.375, 0.3119], ["P", 0.125, 0.625, 0.3119], ["P", 0.375, 0.875, 0.3119], ["P", 0.625, 0.125, 0.3119], ["P", 0.875, 0.375, 0.3119], ["P", 0.625, 0.625, 0.3119], ["P", 0.875, 0.875, 0.3119], ["In", 0.0, 0.0, 0.2673], ["In", 0.25, 0.25, 0.2673], ["In", 0.0, 0.5, 0.2673], ["In", 0.25, 0.75, 0.2673], ["In", 0.5, 0.0, 0.2673], ["In", 0.75, 0.25, 0.2673], ["In", 0.5, 0.5, 0.2673], ["In", 0.75, 0.75, 0.2673], ["P", 0.125, 0.375, 0.2228], ["P", 0.375, 0.125, 0.2228], ["P", 0.125, 0.875, 0.2228], ["P", 0.375, 0.625, 0.2228], ["P", 0.625, 0.375, 0.2228], ["P", 0.875, 0.125, 0.2228], ["P", 0.625, 0.875, 0.2228], ["P", 0.875, 0.625, 0.2228], ["In", 0.0, 0.25, 0.1782], ["In", 0.25, 0.0, 0.1782], ["In", 0.0, 0.75, 0.1782], ["In", 0.25, 0.5, 0.1782], ["In", 0.5, 0.25, 0.1782], ["In", 0.75, 0.0, 0.1782], ["In", 0.5, 0.75, 0.1782], ["In", 0.75, 0.5, 0.1782], ["P", 0.125, 0.125, 0.1337], ["P", 0.375, 0.375, 0.1337], ["P", 0.125, 0.625, 0.1337], ["P", 0.375, 0.875, 0.1337], ["P", 0.625, 0.125, 0.1337], ["P", 0.875, 0.375, 0.1337], ["P", 0.625, 0.625, 0.1337], ["P", 0.875, 0.875, 0.1337], ["In", 0.0088, 0.9923, 0.0909], ["In", 0.2559, 0.2479, 0.0886], ["In", 0.0082, 0.494, 0.09], ["In", 0.2607, 0.7413, 0.0895], ["In", 0.5109, 0.9898, 0.0895], ["In", 0.7469, 0.2537, 0.0888], ["In", 0.5057, 0.4923, 0.0879], ["In", 0.7519, 0.7471, 0.0912], ["P", 0.1398, 0.3812, 0.0432], ["P", 0.3913, 0.1222, 0.0476], ["P", 0.1287, 0.8616, 0.0472], ["P", 0.394, 0.6246, 0.043], ["P", 0.6305, 0.3745, 0.0389], ["P", 0.8817, 0.1245, 0.0506], ["P", 0.6379, 0.8682, 0.0438], ["P", 0.8768, 0.6191, 0.0501], ["In", 0.0126, 0.2393, 0.0088], ["In", 0.2617, 0.9913, 0.0117], ["In", 0.9804, 0.7539, 0.0048], ["In", 0.2449, 0.5302, 0.9997], ["In", 0.5144, 0.2312, 0.9976], ["In", 0.7792, 0.9899, 0.0055], ["In", 0.5444, 0.7237, 0.9958], ["In", 0.7739, 0.5016, 0.9985], ["O", 0.2642, 0.4393, 0.551], ["O", 0.4685, 0.3583, 0.8716], ["O", 0.0486, 0.4974, 0.5513], ["Si", 0.6706, 0.5265, 0.7198], ["Si", 0.2587, 0.719, 0.7128], ["Ti", 0.9452, 0.1728, 0.7386], ["O", 0.4648, 0.0395, 0.6943], ["O", 0.0861, 0.3808, 0.8212], ["O", 0.0833, 0.0366, 0.5609], ["O", 0.2101, 0.6494, 0.5654], ["Ti", 0.9789, 0.2672, 0.4891], ["Si", 0.9404, 0.5445, 0.7203], ["O", 0.8436, 0.0761, 0.575], ["Si", 0.8688, 0.8048, 0.5264], ["O", 0.4272, 0.8952, 0.4733], ["O", 0.8896, 0.0343, 0.7662], ["O", 0.7718, 0.5609, 0.8834], ["O", 0.166, 0.7464, 0.6778], ["O", 0.0936, 0.1857, 0.7275], ["O", 0.63, 0.1056, 0.9776], ["Si", 0.2458, 0.7334, 0.5296], ["O", 0.4231, 0.4482, 0.4951], ["O", 0.553, 0.84, 0.6772], ["Si", 0.7033, 0.14, 0.5928], ["Si", 0.1842, 0.2627, 0.7026], ["Si", 0.8846, 0.1782, 0.6607], ["O", 0.8828, 0.4607, 0.8241], ["O", 0.4549, 0.5533, 0.5665], ["Si", 0.5672, 0.9523, 0.7052], ["O", 0.1245, 0.3256, 0.6651], ["O", 0.8054, 0.5358, 0.7151], ["O", 0.4542, 0.348, 0.6455], ["Ti", 0.9119, 0.9453, 0.8129], ["O", 0.0944, 0.9463, 0.488], ["Si", 0.6885, 0.097, 0.933], ["O", 0.892, 0.2704, 0.6973], ["Ti", 0.0182, 0.7804, 0.6931], ["O", 0.4235, 0.5597, 0.7863], ["O", 0.0447, 0.8997, 0.7256], ["O", 0.3811, 0.7247, 0.5198], ["O", 0.4918, 0.2521, 0.7153], ["O", 0.3617, 0.1304, 0.7589], ["O", 0.1837, 0.7043, 0.4875], ["Si", 0.4022, 0.1488, 0.7129], ["Si", 0.0618, 0.4332, 0.646], ["O", 0.2188, 0.2023, 0.8161], ["O", 0.2888, 0.1832, 0.6875], ["O", 0.6502, 0.9845, 0.9084], ["O", 0.7719, 0.1808, 0.6341], ["O", 0.2143, 0.8591, 0.5461], ["Si", 0.3563, 0.8725, 0.9344], ["Si", 0.4844, 0.8018, 0.5039], ["O", 0.4487, 0.9105, 0.8994], ["O", 0.6391, 0.5085, 0.7674], ["O", 0.4524, 0.3331, 0.5644], ["Ti", 0.5926, 0.2621, 0.8643], ["Si", 0.1286, 0.8899, 0.765], ["O", 0.0161, 0.2291, 0.9427], ["O", 0.462, 0.1501, 0.8899], ["Ti", 0.9045, 0.9456, 0.915], ["O", 0.8509, 0.8018, 0.9021], ["O", 0.6739, 0.9981, 0.51], ["O", 0.7639, 0.8348, 0.744], ["O", 0.6701, 0.6198, 0.5662], ["O", 0.9681, 0.2849, 0.5479], ["O", 0.5445, 0.8554, 0.5435], ["Ti", 0.4836, 0.0462, 0.8482], ["Ti", 0.9755, 0.1349, 0.5776], ["O", 0.9894, 0.8346, 0.546], ["Si", 0.1721, 0.5209, 0.5718], ["O", 0.0425, 0.8605, 0.802], ["O", 0.6831, 0.6335, 0.9682], ["O", 0.6294, 0.4176, 0.6938], ["O", 0.1778, 0.0129, 0.7765], ["O", 0.7028, 0.199, 0.5455], ["O", 0.2593, 0.3643, 0.8735], ["O", 0.0978, 0.6285, 0.9826], ["O", 0.646, 0.1627, 0.4662], ["O", 0.9735, 0.6752, 0.7286], ["O", 0.5733, 0.153, 0.8254], ["Si", 0.0385, 0.5844, 0.9401], ["Si", 0.2742, 0.0946, 0.7933], ["O", 0.3013, 0.5558, 0.9431], ["Si", 0.0954, 0.9205, 0.5351], ["O", 0.6107, 0.4431, 0.6055], ["Ti", 0.3579, 0.2645, 0.905], ["O", 0.9252, 0.2676, 0.7824], ["O", 0.1155, 0.6335, 0.9036], ["O", 0.8573, 0.8586, 0.4802], ["O", 0.2336, 0.1684, 0.9067], ["Si", 0.5297, 0.3296, 0.605], ["O", 0.9054, 0.0702, 0.6908], ["O", 0.2299, 0.3575, 0.7334], ["O", 0.5884, 0.21, 0.6074], ["O", 0.2325, 0.5961, 0.7331], ["O", 0.5972, 0.7129, 0.7933], ["O", 0.9117, 0.0055, 0.8642], ["O", 0.86, 0.1327, 0.4913], ["O", 0.0484, 0.4475, 0.9372], ["Si", 0.951, 0.3501, 0.9356], ["Ti", 0.8279, 0.9372, 0.7099], ["O", 0.283, 0.7707, 0.9156], ["O", 0.4228, 0.4657, 0.711], ["O", 0.6748, 0.2122, 0.9086], ["O", 0.0901, 0.3758, 0.4802], ["O", 0.5332, 0.6527, 0.6317], ["O", 0.425, 0.8352, 0.9743], ["O", 0.3045, 0.4078, 0.8036], ["O", 0.6261, 0.7587, 0.9049], ["Si", 0.9696, 0.3915, 0.7956], ["O", 0.0519, 0.9756, 0.9248], ["Si", 0.5014, 0.3691, 0.6906], ["O", 0.8299, 0.4646, 0.5506], ["O", 0.5466, 0.5439, 0.8428], ["O", 0.8755, 0.3644, 0.9772], ["Si", 0.4001, 0.4444, 0.5429], ["O", 0.603, 0.6392, 0.7055], ["O", 0.0059, 0.5155, 0.6787], ["O", 0.8192, 0.0624, 0.9442], ["O", 0.1433, 0.1178, 0.9929], ["O", 0.9918, 0.1719, 0.6293], ["O", 0.0684, 0.1655, 0.4624], ["O", 0.877, 0.364, 0.8957], ["O", 0.7679, 0.8462, 0.5556], ["O", 0.9899, 0.4665, 0.7558], ["O", 0.6934, 0.9987, 0.6943], ["O", 0.3178, 0.5987, 0.8666], ["Si", 0.9478, 0.4158, 0.5668], ["Ti", 0.3157, 0.4785, 0.7488], ["Si", 0.5578, 0.5841, 0.7962], ["Si", 0.7261, 0.1261, 0.5054], ["O", 0.6457, 0.0115, 0.59], ["Si", 0.7545, 0.5685, 0.5318], ["O", 0.3489, 0.0261, 0.8264], ["O", 0.8889, 0.8771, 0.9769], ["O", 0.6941, 0.5279, 0.4908], ["Ti", 0.662, 0.8473, 0.7854], ["Si", 0.2108, 0.3336, 0.8289], ["O", 0.1568, 0.4993, 0.6196], ["O", 0.9584, 0.4003, 0.615], ["Si", 0.2549, 0.638, 0.9079], ["Ti", 0.7665, 0.6816, 0.9169], ["O", 0.5754, 0.911, 0.8411], ["O", 0.2339, 0.8089, 0.7504], ["Ti", 0.3996, 0.4886, 0.8432], ["O", 0.7878, 0.866, 0.819], ["O", 0.6976, 0.3645, 0.8497], ["O", 0.8454, 0.6695, 0.5194], ["Ti", 0.1349, 0.0989, 0.9379], ["O", 0.5628, 0.9313, 0.7539], ["O", 0.8784, 0.3497, 0.4583], ["O", 0.9073, 0.6233, 0.9469], ["O", 0.2749, 0.977, 0.949], ["Si", 0.6583, 0.9269, 0.5528], ["Si", 0.5825, 0.8774, 0.889], ["O", 0.4027, 0.2926, 0.9553], ["Si", 0.8051, 0.4394, 0.8631], ["O", 0.5759, 0.7216, 0.4789], ["Si", 0.5161, 0.7089, 0.6767], ["Si", 0.5673, 0.5701, 0.5942], ["O", 0.8902, 0.84, 0.6718], ["O", 0.3863, 0.7121, 0.6943]]}, "structure_after_r2scan": {"lattice_angstrom": [[11.81, 0.0, 0.0], [0.0, 11.81, 0.0], [0.0, 0.0, 33.132]], "sites_fractional": [["In", 0.9616, 0.0048, 0.4532], ["In", 0.2041, 0.2666, 0.4455], ["In", 0.9907, 0.4828, 0.4421], ["In", 0.2551, 0.7808, 0.4408], ["In", 0.5159, 0.0232, 0.4461], ["In", 0.7413, 0.2646, 0.4285], ["In", 0.5122, 0.5278, 0.4622], ["In", 0.7255, 0.7514, 0.4484], ["P", 0.1224, 0.3897, 0.3912], ["P", 0.3642, 0.1401, 0.4088], ["P", 0.1124, 0.8932, 0.4015], ["P", 0.3818, 0.6321, 0.4065], ["P", 0.6043, 0.4006, 0.4008], ["P", 0.8695, 0.1205, 0.396], ["P", 0.6238, 0.8857, 0.4001], ["P", 0.8674, 0.6301, 0.4063], ["In", 0.9987, 0.2465, 0.3544], ["In", 0.2504, 0.0042, 0.3583], ["In", 0.0023, 0.7525, 0.3585], ["In", 0.2648, 0.5146, 0.356], ["In", 0.4954, 0.2541, 0.3587], ["In", 0.7483, 0.9972, 0.3534], ["In", 0.4994, 0.7512, 0.3578], ["In", 0.7498, 0.503, 0.3571], ["P", 0.125, 0.125, 0.3119], ["P", 0.375, 0.375, 0.3119], ["P", 0.125, 0.625, 0.3119], ["P", 0.375, 0.875, 0.3119], ["P", 0.625, 0.125, 0.3119], ["P", 0.875, 0.375, 0.3119], ["P", 0.625, 0.625, 0.3119], ["P", 0.875, 0.875, 0.3119], ["In", 0.0, 0.0, 0.2673], ["In", 0.25, 0.25, 0.2673], ["In", 0.0, 0.5, 0.2673], ["In", 0.25, 0.75, 0.2673], ["In", 0.5, 0.0, 0.2673], ["In", 0.75, 0.25, 0.2673], ["In", 0.5, 0.5, 0.2673], ["In", 0.75, 0.75, 0.2673], ["P", 0.125, 0.375, 0.2228], ["P", 0.375, 0.125, 0.2228], ["P", 0.125, 0.875, 0.2228], ["P", 0.375, 0.625, 0.2228], ["P", 0.625, 0.375, 0.2228], ["P", 0.875, 0.125, 0.2228], ["P", 0.625, 0.875, 0.2228], ["P", 0.875, 0.625, 0.2228], ["In", 0.0, 0.25, 0.1782], ["In", 0.25, 0.0, 0.1782], ["In", 0.0, 0.75, 0.1782], ["In", 0.25, 0.5, 0.1782], ["In", 0.5, 0.25, 0.1782], ["In", 0.75, 0.0, 0.1782], ["In", 0.5, 0.75, 0.1782], ["In", 0.75, 0.5, 0.1782], ["P", 0.125, 0.125, 0.1337], ["P", 0.375, 0.375, 0.1337], ["P", 0.125, 0.625, 0.1337], ["P", 0.375, 0.875, 0.1337], ["P", 0.625, 0.125, 0.1337], ["P", 0.875, 0.375, 0.1337], ["P", 0.625, 0.625, 0.1337], ["P", 0.875, 0.875, 0.1337], ["In", 0.0042, 0.996, 0.0903], ["In", 0.2527, 0.2495, 0.0886], ["In", 0.0048, 0.4963, 0.0898], ["In", 0.2588, 0.7422, 0.0892], ["In", 0.5064, 0.9939, 0.0892], ["In", 0.7433, 0.2557, 0.0876], ["In", 0.504, 0.4928, 0.087], ["In", 0.7482, 0.75, 0.0907], ["P", 0.1315, 0.3782, 0.0428], ["P", 0.3856, 0.1244, 0.0466], ["P", 0.1263, 0.8641, 0.0471], ["P", 0.3836, 0.6202, 0.0418], ["P", 0.6259, 0.3755, 0.0366], ["P", 0.8712, 0.1201, 0.0484], ["P", 0.6279, 0.8678, 0.0433], ["P", 0.8713, 0.62, 0.05], ["In", 0.0023, 0.2383, 0.0079], ["In", 0.2563, 0.9943, 0.01], ["In", 0.9784, 0.7566, 0.0062], ["In", 0.2328, 0.5242, 0.9982], ["In", 0.5023, 0.2344, 0.995], ["In", 0.7656, 0.9863, 0.0029], ["In", 0.5296, 0.7251, 0.9964], ["In", 0.7714, 0.5062, 0.996], ["O", 0.2394, 0.4264, 0.5517], ["O", 0.4456, 0.3607, 0.8694], ["O", 0.0256, 0.493, 0.552], ["Si", 0.6389, 0.5117, 0.7158], ["Si", 0.2216, 0.7019, 0.7094], ["Ti", 0.9121, 0.1774, 0.7437], ["O", 0.4037, 0.0155, 0.6928], ["O", 0.0662, 0.3897, 0.818], ["O", 0.056, 0.0186, 0.5679], ["O", 0.1954, 0.6379, 0.5637], ["Ti", 0.9708, 0.2632, 0.4906], ["Si", 0.9062, 0.5506, 0.7178], ["O", 0.8228, 0.0745, 0.5768], ["Si", 0.8502, 0.7944, 0.5254], ["O", 0.4151, 0.8883, 0.4711], ["O", 0.8878, 0.0524, 0.7776], ["O", 0.7411, 0.5524, 0.8864], ["O", 0.1271, 0.7314, 0.6752], ["O", 0.058, 0.1774, 0.7283], ["O", 0.6055, 0.099, 0.9741], ["Si", 0.2279, 0.7262, 0.5289], ["O", 0.3867, 0.432, 0.4902], ["O", 0.5038, 0.8196, 0.6752], ["Si", 0.6788, 0.1349, 0.5927], ["Si", 0.1477, 0.2572, 0.7042], ["Si", 0.8481, 0.1741, 0.6646], ["O", 0.8638, 0.4718, 0.8268], ["O", 0.4352, 0.5398, 0.5587], ["Si", 0.5159, 0.938, 0.6996], ["O", 0.0919, 0.3226, 0.6666], ["O", 0.7727, 0.5293, 0.7102], ["O", 0.4234, 0.344, 0.6409], ["Ti", 0.8959, 0.9371, 0.8121], ["O", 0.0751, 0.9479, 0.4927], ["Si", 0.6615, 0.0915, 0.9292], ["O", 0.8613, 0.2694, 0.6991], ["Ti", 0.986, 0.788, 0.6889], ["O", 0.3976, 0.5583, 0.7828], ["O", 0.0274, 0.9032, 0.7211], ["O", 0.3633, 0.7217, 0.5176], ["O", 0.4685, 0.2245, 0.7052], ["O", 0.3362, 0.1389, 0.7579], ["O", 0.1669, 0.7008, 0.4861], ["Si", 0.3643, 0.1368, 0.7101], ["Si", 0.0347, 0.4315, 0.6467], ["O", 0.1857, 0.1995, 0.8139], ["O", 0.2508, 0.1795, 0.6871], ["O", 0.6106, 0.9953, 0.8988], ["O", 0.7422, 0.1793, 0.6346], ["O", 0.1946, 0.8489, 0.5476], ["Si", 0.3372, 0.8656, 0.9333], ["Si", 0.4705, 0.7947, 0.5023], ["O", 0.4239, 0.8982, 0.8961], ["O", 0.6098, 0.4975, 0.7637], ["O", 0.4267, 0.3186, 0.5598], ["Ti", 0.5716, 0.264, 0.8634], ["Si", 0.1086, 0.8851, 0.7607], ["O", 0.9968, 0.2199, 0.941], ["O", 0.441, 0.153, 0.8887], ["Ti", 0.8914, 0.931, 0.915], ["O", 0.842, 0.7868, 0.9016], ["O", 0.6611, 0.9948, 0.5093], ["O", 0.7358, 0.8529, 0.735], ["O", 0.6476, 0.6121, 0.5661], ["O", 0.9527, 0.2776, 0.5498], ["O", 0.5294, 0.85, 0.5416], ["Ti", 0.4668, 0.0479, 0.8477], ["Ti", 0.9559, 0.1275, 0.5829], ["O", 0.9718, 0.8151, 0.5458], ["Si", 0.1504, 0.5126, 0.5721], ["O", 0.0235, 0.8521, 0.7975], ["O", 0.6686, 0.6382, 0.9686], ["O", 0.5991, 0.4001, 0.691], ["O", 0.1669, 0.0026, 0.7741], ["O", 0.6835, 0.1946, 0.5457], ["O", 0.2297, 0.3558, 0.873], ["O", 0.0802, 0.6201, 0.9825], ["O", 0.6367, 0.1609, 0.4658], ["O", 0.9282, 0.685, 0.7232], ["O", 0.5551, 0.1538, 0.8245], ["Si", 0.0193, 0.5744, 0.9405], ["Si", 0.2509, 0.0949, 0.7921], ["O", 0.2823, 0.5475, 0.9408], ["Si", 0.0735, 0.9093, 0.5387], ["O", 0.5836, 0.4298, 0.6008], ["Ti", 0.3357, 0.2654, 0.9041], ["O", 0.8959, 0.2845, 0.7827], ["O", 0.0928, 0.6273, 0.9038], ["O", 0.8433, 0.8533, 0.4803], ["O", 0.2173, 0.162, 0.9062], ["Si", 0.5007, 0.3181, 0.6012], ["O", 0.8446, 0.0673, 0.6974], ["O", 0.1923, 0.3487, 0.7365], ["O", 0.5589, 0.1988, 0.6057], ["O", 0.1965, 0.5822, 0.7321], ["O", 0.5793, 0.7084, 0.7842], ["O", 0.8955, 0.988, 0.8646], ["O", 0.8474, 0.133, 0.4922], ["O", 0.0341, 0.4378, 0.937], ["Si", 0.934, 0.3426, 0.9348], ["Ti", 0.7679, 0.9302, 0.6914], ["O", 0.2598, 0.7635, 0.9169], ["O", 0.3909, 0.4372, 0.7111], ["O", 0.6543, 0.2129, 0.9076], ["O", 0.0812, 0.3728, 0.4831], ["O", 0.4952, 0.6356, 0.627], ["O", 0.4104, 0.8333, 0.9728], ["O", 0.2857, 0.4017, 0.8035], ["O", 0.6127, 0.764, 0.9036], ["Si", 0.9456, 0.4063, 0.7955], ["O", 0.0366, 0.9681, 0.9262], ["Si", 0.4716, 0.3503, 0.6866], ["O", 0.8095, 0.4577, 0.5503], ["O", 0.5253, 0.5492, 0.8385], ["O", 0.8628, 0.3576, 0.9772], ["Si", 0.3722, 0.4298, 0.5388], ["O", 0.5654, 0.6198, 0.7004], ["O", 0.9785, 0.5162, 0.6783], ["O", 0.7879, 0.0417, 0.9398], ["O", 0.1327, 0.1169, 0.9921], ["O", 0.9602, 0.1545, 0.6361], ["O", 0.0623, 0.1651, 0.4633], ["O", 0.8576, 0.3596, 0.8954], ["O", 0.7518, 0.8397, 0.5551], ["O", 0.9566, 0.4852, 0.7562], ["O", 0.63, 0.9885, 0.6788], ["O", 0.2933, 0.5956, 0.8647], ["Si", 0.9264, 0.4088, 0.5673], ["Ti", 0.2854, 0.4676, 0.7482], ["Si", 0.533, 0.5821, 0.7908], ["Si", 0.7135, 0.1237, 0.5056], ["O", 0.6271, 0.0042, 0.5889], ["Si", 0.7293, 0.5577, 0.5314], ["O", 0.3308, 0.0355, 0.826], ["O", 0.8764, 0.8688, 0.9766], ["O", 0.6633, 0.5073, 0.4932], ["Ti", 0.6351, 0.8488, 0.7802], ["Si", 0.1854, 0.3311, 0.8276], ["O", 0.1325, 0.4933, 0.62], ["O", 0.933, 0.3948, 0.6155], ["Si", 0.2323, 0.6319, 0.9069], ["Ti", 0.7464, 0.6772, 0.9178], ["O", 0.5471, 0.9017, 0.8358], ["O", 0.2084, 0.7976, 0.7455], ["Ti", 0.3804, 0.4903, 0.8408], ["O", 0.7615, 0.8655, 0.8119], ["O", 0.6787, 0.3634, 0.848], ["O", 0.815, 0.6612, 0.5159], ["Ti", 0.118, 0.0942, 0.9375], ["O", 0.5313, 0.9274, 0.7485], ["O", 0.8738, 0.3496, 0.4592], ["O", 0.8856, 0.6047, 0.9473], ["O", 0.2593, 0.9724, 0.9476], ["Si", 0.643, 0.921, 0.5515], ["Si", 0.5574, 0.8727, 0.8841], ["O", 0.3838, 0.2957, 0.9542], ["Si", 0.7842, 0.4377, 0.8641], ["O", 0.5617, 0.7136, 0.4779], ["Si", 0.4751, 0.6872, 0.6724], ["Si", 0.5402, 0.557, 0.59], ["O", 0.8659, 0.8441, 0.6603], ["O", 0.3452, 0.6824, 0.6885]]}, "definitions": "The barrier for holes is the channel's valence edge less the insulator's, and that for electrons is the insulator's conduction edge less the channel's. By our own rule, the glass's valence edge passes over one filled level for every 20 anions, which in oxides usually puts it 0.2 to 0.7 eV under the highest, and with nitrogen can put it further. Its conduction edge passes over up to as many empty levels that are spread over fewer than ten atoms.", "run_times": ["r²SCAN and HSE06 on the channel's crystal in our DFT code (8 atoms): 28 s on 16 vCPUs (AMD EPYC).", "melt, quench and vibrations of the glass with PET-MAD, 6 runs (111 atoms): 951 to 2,157 s each on 4 vCPUs (AMD EPYC, Intel Xeon).", "r²SCAN relaxation of the glass in our DFT code, 6 runs (111 atoms): 108 to 285 s each on 16 vCPUs (AMD EPYC).", "levels of the glass in our DFT code, once with HSE06 and twice with dielectric-dependent PBE0, 6 runs (111 atoms): 272 to 908 s each on 16 vCPUs (AMD EPYC, Intel Xeon).", "melt and quench of the insulator on the channel with PET-MAD, 10 runs (250 atoms): 1,313 to 2,666 s each on 16 vCPUs (AMD EPYC).", "r²SCAN relaxation of the stack in our DFT code, 10 runs (250 atoms): 185 to 471 s each on 16 vCPUs (AMD EPYC, Intel Xeon)."]}